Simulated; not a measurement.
{"formula": "Sr2WMoO6", "space_group": "P2_1/c", "property": "phonon spectrum", "method": {"name": "harmonic phonons by finite displacements in r²SCAN+U", "program": "The DFT code for the forces and phonopy 4.13 for the interpolation, with our own scripts for the force constants and sums", "known_error": "In our tests of r²SCAN on magnetic insulators, mostly with a U, the highest optical frequency at Γ, without any longitudinal shift, was typically 1% from the measured one and at worst 35% (17 crystals), and the entropy, which lacks the spins' part, up to 22% too low (4)."}, "notes": ["The force constants are from frozen waves at 8 distinct wavevectors, on a superlattice that is at least 11 Å across.", "The LO–TO splitting is from Born charges and ε∞ found by perturbation theory with PBEsol+U, on the crystal as relaxed in PBEsol+U, with a U of 4.38 eV on Mo and 6.2 eV on W, so the longitudinal modes and the highest frequency are less sure than the rest.", "The sums over the modes are given whether or not the crystal survives to each temperature, and leave out anharmonicity, thermal expansion and the spins' part.", "An instability between the calculated wavevectors could be missed, as could a weak one to a uniform strain.", "The Debye temperature is that of a Debye spectrum with the same mean frequency, and can lie far from the usual one, which rests on the sound waves.", "The dispersion's lines are in the reciprocal axes of the conventional cell, and run from Γ up to the wave that doubles the primitive cell. A point with * is interpolated, which is least sure for the lowest branches, and can make a real mode imaginary. At ζ = 0 the longitudinal modes have their shift for that direction.", "Wavevectors q are in the reciprocal axes of the conventional cell.", "The values leave out spin–orbit coupling.", "The remaining notes are on the crystal's structure and ground state.", "The gap in r²SCAN+U may be too narrow, but a U on Mo or W can also open a gap in a crystal that is really a metal.", "The magnetic orders were compared without spin–orbit coupling, which is strong on W, and can change which is lowest.", "r²SCAN+U can choose the wrong magnetic order, or give one to a crystal that really has none."], "caution": "The crystal's structure or ground state is in some doubt; see the notes after the results.", "values": {"has_imaginary_modes": false, "highest_frequency_cm-1": 813, "optical_frequencies_at_gamma_cm-1": [84, 84, 100, 103, 108, 113, 118, 123, 124, 129, 131, 135, 139, 142, 142, 151, 163, 164, 211, 224, 225, 229, 249, 259, 259, 268, 271, 273, 282, 291, 297, 298, 313, 321, 326, 333, 339, 348, 353, 364, 368, 374, 379, 398, 440, 541, 547, 551, 557, 598, 604, 664, 665, 671, 752, 811, 813], "frequencies_at_zone_boundary_cm-1": {"q = (0, 0, 1/2)": [58, 58, 60, 60, 110, 110, 111, 111, 113, 113, 123, 123, 127, 127, 146, 146, 161, 161, 166, 166, 172, 172, 218, 218, 242, 242, 258, 258, 273, 273, 279, 279, 286, 286, 306, 306, 321, 321, 340, 340, 362, 362, 373, 373, 386, 386, 421, 421, 544, 544, 553, 553, 648, 648, 667, 667, 765, 765, 807, 807], "q = (1/2, 0, 1/2)": [75, 75, 80, 80, 104, 104, 109, 109, 113, 113, 124, 124, 137, 137, 160, 160, 165, 165, 169, 169, 183, 183, 208, 208, 218, 218, 258, 258, 264, 264, 270, 270, 289, 289, 310, 310, 327, 327, 334, 334, 354, 354, 367, 367, 410, 410, 427, 427, 600, 600, 604, 604, 628, 628, 635, 635, 739, 739, 811, 811], "q = (0, 1/2, 0)": [77, 77, 82, 82, 102, 102, 110, 110, 115, 115, 127, 127, 131, 131, 162, 162, 165, 165, 179, 179, 186, 186, 218, 218, 229, 229, 257, 257, 266, 266, 273, 273, 294, 294, 297, 297, 319, 319, 346, 346, 358, 358, 365, 365, 398, 398, 419, 419, 600, 600, 608, 608, 630, 630, 633, 633, 739, 739, 811, 811], "q = (1/2, 0, 0)": [79, 90, 93, 93, 97, 100, 104, 107, 110, 110, 115, 129, 147, 155, 157, 166, 171, 174, 175, 175, 183, 192, 203, 220, 224, 227, 230, 232, 267, 272, 274, 284, 294, 295, 295, 296, 313, 325, 337, 344, 346, 354, 365, 373, 406, 414, 416, 425, 603, 604, 625, 627, 629, 630, 634, 636, 755, 758, 800, 806], "q = (1/2, 1/2, 1/2)": [84, 84, 93, 93, 97, 97, 98, 98, 114, 114, 129, 129, 129, 129, 133, 133, 147, 147, 176, 176, 211, 211, 214, 214, 227, 227, 241, 241, 252, 252, 279, 279, 299, 299, 309, 309, 320, 320, 332, 332, 362, 362, 366, 366, 399, 399, 437, 437, 540, 540, 549, 549, 600, 600, 666, 666, 745, 745, 811, 811], "q = (0, 1/2, 1/2)": [87, 87, 93, 93, 94, 94, 104, 104, 113, 113, 126, 126, 157, 157, 169, 169, 170, 170, 176, 176, 188, 188, 217, 217, 238, 238, 241, 241, 264, 264, 274, 274, 286, 286, 301, 301, 329, 329, 335, 335, 350, 350, 367, 367, 407, 407, 408, 408, 608, 608, 626, 626, 629, 629, 633, 633, 757, 757, 804, 804], "q = (1/2, 1/2, 0)": [92, 92, 96, 96, 97, 97, 101, 101, 111, 111, 123, 123, 139, 139, 142, 142, 174, 174, 184, 184, 187, 187, 215, 215, 230, 230, 237, 237, 258, 258, 266, 266, 294, 294, 310, 310, 330, 330, 338, 338, 355, 355, 357, 357, 418, 418, 422, 422, 542, 542, 547, 547, 648, 648, 659, 659, 758, 758, 802, 802]}, "dispersion_cm-1": {"(ζ, 0, 0)": {"ζ = 0": [0, 0, 0, 84, 84, 101, 103, 108, 113, 118, 123, 124, 129, 135, 136, 139, 142, 142, 161, 163, 164, 211, 224, 225, 229, 249, 259, 259, 268, 273, 275, 282, 292, 298, 303, 313, 321, 332, 338, 339, 353, 364, 368, 374, 379, 397, 406, 440, 541, 547, 551, 589, 598, 664, 665, 671, 724, 752, 811, 813], "ζ = 1/4*": [57, 58, 83, 94, 98, 101, 104, 106, 119, 122, 125, 129, 131, 136, 139, 144, 151, 152, 165, 166, 174, 203, 213, 218, 221, 239, 256, 259, 268, 273, 275, 276, 287, 291, 304, 310, 317, 328, 338, 341, 351, 362, 368, 372, 385, 412, 415, 431, 562, 569, 581, 599, 620, 652, 657, 660, 734, 754, 808, 809], "ζ = 1/2": [79, 90, 93, 93, 97, 100, 104, 107, 110, 110, 115, 129, 147, 155, 157, 166, 171, 174, 175, 175, 183, 192, 203, 220, 224, 227, 230, 232, 267, 272, 274, 284, 294, 295, 295, 296, 313, 325, 337, 344, 346, 354, 365, 373, 406, 414, 416, 425, 603, 604, 625, 627, 629, 630, 634, 636, 755, 758, 800, 806]}, "(0, ζ, 0)": {"ζ = 0": [0, 0, 0, 84, 84, 100, 103, 109, 113, 118, 123, 124, 131, 132, 135, 139, 142, 151, 160, 163, 164, 211, 224, 225, 229, 250, 259, 261, 270, 271, 273, 283, 291, 297, 298, 313, 326, 333, 335, 348, 353, 364, 368, 369, 379, 391, 397, 442, 541, 549, 557, 598, 604, 664, 665, 671, 714, 752, 811, 813], "ζ = 1/4*": [42, 50, 79, 87, 93, 98, 107, 108, 112, 123, 126, 127, 131, 133, 143, 149, 149, 157, 165, 171, 171, 198, 218, 224, 245, 247, 249, 256, 264, 266, 276, 281, 291, 295, 298, 302, 326, 331, 338, 350, 353, 355, 368, 375, 378, 397, 410, 433, 568, 575, 578, 599, 603, 653, 659, 660, 723, 749, 810, 813], "ζ = 1/2": [77, 77, 82, 82, 102, 102, 110, 110, 115, 115, 127, 127, 131, 131, 162, 162, 165, 165, 179, 179, 186, 186, 218, 218, 229, 229, 257, 257, 266, 266, 273, 273, 294, 294, 297, 297, 319, 319, 346, 346, 358, 358, 365, 365, 398, 398, 419, 419, 600, 600, 608, 608, 630, 630, 633, 633, 739, 739, 811, 811]}, "(0, 0, ζ)": {"ζ = 0": [0, 0, 0, 84, 84, 100, 103, 108, 113, 118, 124, 124, 129, 135, 139, 142, 142, 148, 151, 163, 164, 211, 224, 225, 229, 249, 259, 259, 268, 273, 275, 282, 291, 298, 313, 313, 321, 329, 339, 347, 353, 364, 367, 374, 379, 397, 398, 440, 541, 547, 551, 558, 598, 664, 665, 671, 752, 755, 811, 813], "ζ = 1/4*": [31, 31, 70, 79, 80, 101, 105, 111, 111, 119, 120, 126, 132, 134, 143, 144, 150, 153, 156, 164, 164, 202, 216, 221, 240, 246, 261, 264, 267, 270, 276, 280, 287, 294, 308, 313, 321, 323, 339, 343, 360, 363, 368, 375, 380, 394, 406, 435, 542, 546, 551, 556, 619, 662, 665, 670, 755, 762, 810, 810], "ζ = 1/2": [58, 58, 60, 60, 110, 110, 111, 111, 113, 113, 123, 123, 127, 127, 146, 146, 161, 161, 166, 166, 172, 172, 218, 218, 242, 242, 258, 258, 273, 273, 279, 279, 286, 286, 306, 306, 321, 321, 340, 340, 362, 362, 373, 373, 386, 386, 421, 421, 544, 544, 553, 553, 648, 648, 667, 667, 765, 765, 807, 807]}}, "density_of_states": {"bin_width_cm-1": 50, "percent_of_modes": [0, 8, 16, 11, 9, 12, 10, 7, 5, 0, 1, 5, 5, 3, 2, 2, 3]}, "mean_frequency_cm-1": 315, "mean_frequency_by_element_cm-1": {"Sr": 129, "W": 192, "Mo": 241, "O": 410}, "debye_temperature_of_the_mean_frequency_K": 604, "widest_gap_cm-1": 98, "branch_groups": [{"branches": 48, "range_cm-1": [0, 442], "kinetic_energy_percent": {"O": 51, "Sr": 25, "Mo": 12, "W": 12}}, {"branches": 8, "range_cm-1": [540, 671], "kinetic_energy_percent": {"O": 97}}, {"branches": 2, "range_cm-1": [714, 766], "kinetic_energy_percent": {"O": 96}}, {"branches": 2, "range_cm-1": [800, 813], "kinetic_energy_percent": {"O": 99}}], "zero_point_energy_meV_per_atom": 58.6, "vibrational_free_energy_meV_per_atom": {"50 K": 58, "100 K": 56, "200 K": 45, "298 K": 26, "600 K": -71, "1000 K": -256}, "vibrational_entropy_J_per_K_mol_atoms": {"50 K": 1.6, "100 K": 6.1, "200 K": 15.3, "298 K": 22.6, "600 K": 38.0, "1000 K": 50.3}, "isochoric_heat_capacity_J_per_K_mol_atoms": {"50 K": 3.8, "100 K": 9.7, "200 K": 16.7, "298 K": 20.1, "600 K": 23.4, "1000 K": 24.4}, "isochoric_specific_heat_at_298_K_J_per_g_K": 0.364, "mean_on_site_force_constant_N_per_m": {"Sr": 100, "W": 554, "Mo": 383, "O": 196}, "rms_displacement_along_one_axis_at_298_K_Å": {"Sr": 0.084, "W": 0.052, "Mo": 0.053, "O": 0.087}, "rms_displacement_along_one_axis_at_0_K_Å": {"Sr": 0.041, "W": 0.025, "Mo": 0.03, "O": 0.058}, "rms_displacement_by_axis_at_298_K_Å": {"Sr": {"a": 0.082, "b": 0.086, "c": 0.084}, "W": {"a": 0.052, "b": 0.052, "c": 0.052}, "Mo": {"a": 0.053, "b": 0.053, "c": 0.052}, "O": {"a": 0.085, "b": 0.09, "c": 0.086}}}, "structure": {"cell": {"a": 5.724, "b": 5.74, "c": 9.771, "beta": 126}, "sites": [["Sr", "4e", 0.2574, 0.0242, 0.7499], ["W", "2a", 0, 0, 0], ["Mo", "2d", 0.5, 0, 0.5], ["O", "4e", 0.1783, 0.0083, 0.2381], ["O", "4e", 0.2489, 0.7277, 0.0332], ["O", "4e", 0.3041, 0.216, 0.0318]], "relaxed_in": "r²SCAN+U (U = 3 eV on W and 2.7 eV on Mo)", "starting_structure": "a calculated one from the Alexandria database"}, "ground_state": {"method": "r²SCAN+U", "program": "dft", "energy_above_hull_meV_per_atom": 0, "magnetic_order": "antiferromagnetic"}, "notes_on_the_results": {"notes": ["The optical frequencies at Γ are without the shift of the longitudinal modes, which takes none above the highest.", "The zone's boundary is listed only where a wave doubles the cell. The softest mode there has 43% of its kinetic energy on Sr, 27% on W, 17% on O and 13% on Mo.", "The forces are those of its calculated antiferromagnetic order at 0 K.", "The remaining notes are on the crystal's structure and ground state.", "The lowest calculated mixture of competing phases rests on the fitted energy of Mo, with which that metal's compounds are usually off by 0.1 eV for each of its atoms, and seldom by over 0.3. Alloys and other metal-rich compounds of Mo are left out in r²SCAN+U, and one of them might lower the mixture."]}, "run_times": {"this_property": ["r²SCAN+U single point, 145 runs (spin-polarised): from 24 s (20 atoms, 96 k-points) to 3.5 min (40 atoms, 48 k-points) on 16 vCPUs, summing to 3.4 h.", "PBEsol+U single point, 4 runs (20 atoms, spin-polarised): from 17 s (24 k-points, light settings) to 41 s (36 k-points) on 4 vCPUs (Intel Xeon), summing to 1.9 min.", "PBEsol+U single point (20 atoms, 150 k-points, spin-polarised): 16 s on 16 vCPUs (AMD EPYC).", "PBEsol+U search for the lowest filling of the orbitals, 2 runs (20 atoms, 12 k-points, spin-polarised, light settings): 18 to 83 s each on 4 vCPUs (Intel Xeon).", "PBEsol+U relaxation (20 atoms, 36 k-points, spin-polarised, 7 steps): 15 s on 16 vCPUs (AMD EPYC).", "PBEsol+U single point with band energies, 2 runs (20 atoms, 150 k-points, spin-polarised): 25 s (bands at 147 k-points) and 43 s (bands at 89 k-points) on 16 vCPUs.", "PBEsol+U DFPT permittivity and Born charges with their ground state (20 atoms, 75 k-points, further k-points of its own for the field's response, spin-polarised): 2.4 min on 16 vCPUs (AMD EPYC).", "phonopy, phonon spectrum and thermal properties from given force constants (20 atoms): 7 s on 4 vCPUs (AMD EPYC).", "phonopy, phonon density of states from given force constants (20 atoms): 4 s on 4 vCPUs (AMD EPYC).", "phonopy, phonon dispersion from given force constants (20 atoms): 2 s on 4 vCPUs (AMD EPYC).", "Together these used 55 vCPU-hours."]}}